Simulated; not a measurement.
{"formula": "Fe2IrSi", "space_group": "Immm", "property": "orbital make-up of the electronic states", "method": {"name": "r²SCAN, with Löwdin's projections of the states", "program": "our DFT code", "known_error": "In our tests on 61 crystals, our DFT code and VASP agreed within 0.05 eV on a centre and 1 point on a share nine times in ten, but another choice of orbitals often changes a share by 10 to 60% of itself, and typically moves a centre by 0.1 eV, or by 0.3 for an early metal's d and 0.7 for a metal's p."}, "notes": ["Our DFT code projects the states on free atoms' orbitals, made orthogonal by Löwdin's method, and our own script averages over energy, so counts and shares are approximate.", "A shell's centre is the mean energy of the middle 80% of its filled states, over all its element's atoms, and its marks are the means around their 10% and 90% points. Its count includes its share of the bonds, so a formally empty shell has one too.", "Energies are from the Fermi level, and states are counted down to −12 eV, or −17 for Si 3p. A shell may have gaps between its marks, so its centre is a mean and needn't be a level. Weight in a distant band can pull a mark far out, and the centre too.", "Densities of states are of both spins, and are converged to about 5%, except beside narrow peaks and in dips. Those at the Fermi level are averaged over about 0.1 eV, so beside a steep edge they take in its tail.", "The rest of the states lies in shells that aren't named, such as most elements' outer s, or in no orbital, as between the atoms. Most metals' empty p shells aren't projected on, so their neighbours' counts and shares take in part of that weight.", "These states are calculated without spin–orbit coupling, which would split Ir 5d.", "The remaining notes are on the crystal's structure and ground state.", "r²SCAN puts the magnetic metals Cr, Fe and Co too low in energy beside many of their compounds, so one that has been made can seem unstable, most of all where that element is among its competing phases.", "r²SCAN can give a metal moments that are too large, or that the real one lacks, and can choose the wrong order."], "structure": {"cell": {"a": 2.833, "b": 4.064, "c": 8.579}, "sites": [["Fe", "4i", 0, 0, 0.2595], ["Ir", "2b", 0, 0.5, 0.5], ["Si", "2d", 0.5, 0, 0.5]], "relaxed_in": "r²SCAN", "starting_structure": "a calculated one from the Alexandria database"}, "values": {"filled_shells": {"Fe 3d": {"electrons_per_atom": 6.7, "centre_eV": -2.79, "lower_mark_eV": -5.1, "upper_mark_eV": -0.9}, "Ir 5d": {"electrons_per_atom": 8.1, "centre_eV": -3.9, "lower_mark_eV": -6.7, "upper_mark_eV": -1.2}, "Si 3p": {"electrons_per_atom": 3.0, "centre_eV": -5.35, "lower_mark_eV": -8.6, "upper_mark_eV": -1.6}}, "states_at_the_fermi_level_per_eV_per_atom": 0.41, "mean_states_per_eV_per_atom_in_ranges_from_the_fermi_level": {"−1.5 to 0 eV": 0.84, "−0.3 to 0 eV": 0.42, "0 to 0.3 eV": 0.42, "0 to 1.5 eV": 0.54}, "shares_at_the_fermi_level_percent": {"Fe 3d": 57, "Ir 5d": 18, "Si 3p": 10, "the rest": 14}, "states_at_the_fermi_level_per_eV_per_atom_of_its_element": {"Fe 3d": 0.47, "Ir 5d": 0.3, "Si 3p": 0.17}}, "ground_state": {"method": "r²SCAN", "program": "our DFT code", "energy_above_hull_meV_per_atom": 94, "magnetic_order": "ferromagnetic"}, "notes_on_the_results": {"notes": ["Within 1.5 eV of the Fermi level the density of states, per eV and atom and averaged over about 0.1 eV, is highest (1.35) at −1.30 eV. Within 1.5 eV of the Fermi level it is lowest (0.40) at +0.10 eV.", "The remaining notes are on the crystal's structure and ground state.", "The crystal lies 94 meV per atom above another structure of this formula, one from our own calculations in space group P4/nmm."]}, "run_times": {"this_property": ["Our DFT code, r²SCAN single point with density of states (4 atoms, 13×13×13 k-mesh, 24×24×24 k-mesh for the density of states, spin-polarised): 54 s on 16 vCPUs (Intel Xeon)."]}}